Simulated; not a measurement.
{"formula": "CeMg", "space_group": "P4/mmm", "property": "magnetic moments under pressure", "method": {"name": "r²SCAN, from cells of slightly less and more volume with the shape and atoms relaxed, at 0 K", "program": "dft", "known_error": "In our tests of r²SCAN on three strongly magnetic metals, the net moment's fall with pressure was within 12% of the measured one in two of them, but three times too small in YFe₂, and in 29 crystals whose d ln m/d ln V was 1 or more, another meta-GGA found no magnetic order in half, and typically differed by a factor of two in the rest."}, "notes": ["The remaining notes are on the crystal's structure and ground state.", "r²SCAN leaves the 4f electron of trivalent Ce at the Fermi level, which can make an insulator a metal. A partly filled 4f shell has several states in r²SCAN, and a calculation can end in one that is up to 0.1 eV per atom above the lowest.", "r²SCAN can give a metal moments that are too large, or that the real one lacks, and can choose the wrong order."], "caution": "Some of these results are doubtful; see the notes after them.", "structure": {"cell": {"a": 3.826, "c": 4.101}, "sites": [["Ce", "1a", 0, 0, 0], ["Mg", "1d", 0.5, 0.5, 0.5]], "relaxed_in": "r²SCAN", "starting_structure": "a calculated one from the Materials Project"}, "values": {"log_moment_slope_with_log_volume": 0.44, "hydrostatic_bulk_modulus_GPa": 31.9}, "ground_state": {"method": "r²SCAN", "program": "dft", "energy_above_hull_meV_per_atom": 44, "magnetic_order": "antiferromagnetic"}, "notes_on_the_results": {"notes": ["With 2% less and more volume (steps of 0.02 in ln V), and the shape and atoms relaxed, in the same magnetic order, the pressure changes by +0.66 and −0.62 GPa, which is a bulk modulus of 31.9 GPa. Each 1% of volume changes a by 0.35% and c by 0.29%.", "The integral of the spin density's size, which is 0.79 μB per atom, changes by −0.89% when squeezed and by +0.86% when stretched, so d ln m/d ln V is 0.44.", "Its elastic constants didn't settle whether the structure is mechanically stable, and these results are for it with its symmetry kept.", "The remaining notes are on the crystal's structure and ground state.", "The crystal's relaxation began in space group Pm-3m with 2 atoms in the primitive cell, and didn't keep that symmetry.", "Another structure of this formula, one from the Materials Project in space group C2/m, lies 7 meV per atom below the crystal."]}, "run_times": {"this_property": ["r²SCAN relaxation in a fixed cell, 5 runs (4 atoms, 1,728 k-points, spin-polarised, 1 step): 23 to 32 s each on 16 vCPUs (AMD EPYC), summing to 2.1 min."]}}